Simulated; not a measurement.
{"formula": "Sr2Al", "space_group": "C2/m", "property": "relaxed structure and formation energy", "method": {"name": "r²SCAN", "program": "dft", "known_error": "On alloys and other crystals with few anions or none in our tests, it missed measured formation enthalpies by 0.05 eV per atom and volumes by 1.5% on average. Its competing phases and elements may have used any of our builds. Put on one zero, their energies agreed within 0.13 meV per atom in nine of ten, but about one magnetic run in fifty ended in another state."}, "notes": ["A learned potential took the relaxation's first steps, and DFT finished it. No distortion of lower symmetry was looked for, except any that an order of spins or orbitals brings, so the crystal may be unstable against one.", "The states at the Fermi level are averaged over about 0.1 eV.", "A label such as Sr1 counts that element's sites, in the structure's order."], "structure": {"cell": {"a": 16.877, "b": 4.523, "c": 6.751, "beta": 101.47}, "sites": [["Sr", "4i", 0.0831, 0, 0.2905], ["Sr", "4i", 0.342, 0, 0.1726], ["Al", "4i", 0.2653, 0, 0.6141]], "relaxed_in": "r²SCAN", "before_relaxation": {"source": "a calculated one from the Alexandria database", "space_group": "C2/m", "cell": {"a": 16.978, "b": 4.527, "c": 6.673, "beta": 101.73}, "sites": [["Sr", "4i", 0.0833, 0, 0.2938], ["Sr", "4i", 0.3417, 0, 0.1717], ["Al", "4i", 0.2656, 0, 0.6155]]}}, "values": {"formation_energy_eV_per_atom": null, "energy_above_hull_meV_per_atom": null, "cohesive_energy_eV_per_atom": 2.56, "band_gap_eV": 0.0, "states_at_fermi_level_per_eV_per_atom": 0.5, "unenhanced_sommerfeld_coefficient_mJ_per_K2_per_mol_of_atoms": 1.19, "density_g_per_cm3": 2.66, "volume_Å3_per_atom": 42.08, "magnetic_order": "antiferromagnetic", "kind_of_order_is_decided_in_this_method": true, "net_moment_μB_per_formula_unit": 0.0, "dimensions_of_bonding": 3, "is_polar": false, "nearest_neighbours_Å": {"Al–Al": 2.73, "Sr–Al": 3.38}, "neighbours": {"Sr1": "3 Al (2 at 3.38 and 1 at 3.40 Å) and 6 Sr (4 at 4.25, 1 at 4.34 and 1 at 4.36 Å)", "Sr2": "4 Al (2 at 3.39, 1 at 3.48 and 1 at 3.74 Å) and 6 Sr (2 at 4.16 and 4 at 4.25 Å)", "Al": "2 Al at 2.73 Å (112° apart) and 7 Sr at 3.38 to 3.74 Å"}, "lowest_mixture_of_other_formulas": [{"formula": "Sr8Al7", "space_group": "P2_13", "share_of_atoms": 0.714, "formation_energy_eV_per_atom": -0.244, "structure_is_from": "the Materials Project"}, {"formula": "Sr", "share_of_atoms": 0.286}], "energy_above_that_mixture_meV_per_atom": null}, "notes_on_the_results": {"notes": ["The hull is built from a list of measured and predicted phases of these elements, in the same method. Most of those were relaxed by a learned potential and then loosely by DFT, which in a few left the potential's cell as it was. Unlike the crystal, the competing phases and elements weren't searched for opposed orders of spins that no one atom holds, which could lower some of them.", "The formation energy is relative to fcc Sr (ferromagnetic in r²SCAN, unlike the real metal; the moments lower that metal by about 8 meV per Sr atom) and fcc Al. The magnetic state that is counted for Sr may not be the lowest in this method, and a lower one would raise the formation energy.", "Learned potentials relaxed some other structures of this formula and put them higher, and DFT didn't calculate them. The nearest is in space group C2/c, and is estimated to lie about 110 meV per atom higher.", "The relaxed crystal is itself among the listed phases, one from Alexandria.", "Each spin is spread over several atoms or lies between them. The spin density's absolute value adds up to 0.93 μB per formula unit, and the moments within atomic spheres, without their signs, to 0.09. The state that counts as parallel spins has a net moment of 0.20 μB per formula unit, though part of that state's own spin density is opposed, so that its absolute value adds up to 0.78. DFT often gives a metal weak moments that the real one lacks, so this one's may not be real."]}, "run_times": {"relaxation_and_ground_state": ["The learned potential PET-MAD, first guess at the structure, which DFT may not use (6 atoms): 12 s on 4 vCPUs (AMD EPYC).", "r²SCAN single point, 9 runs (6 atoms): from 12 s (128 k-points, light settings) to 54 s (128 k-points, spin-polarised, light settings) on 4 vCPUs (AMD EPYC), summing to 4.7 min.", "r²SCAN single point, 2 runs (12 atoms, spin-polarised, light settings): 8 s (75 k-points) and 15 s (81 k-points) on 16 vCPUs (AMD EPYC).", "r²SCAN relaxation, 5 runs (6 atoms): from 11 s (196 k-points, 6 steps) to 35 s (405 k-points, spin-polarised, 3 steps) on 16 vCPUs (AMD EPYC), summing to 1.7 min.", "r²SCAN single point, 22 runs (spin-polarised): from 12 s (6 atoms, 72 k-points, light settings) to 6.6 min (12 atoms, 196 k-points) on 4 vCPUs (Intel Xeon), summing to 28 min.", "r²SCAN relaxation (12 atoms, 80 k-points, spin-polarised, 5 steps): 79 s on 4 vCPUs (Intel Xeon).", "r²SCAN relaxation (12 atoms, 196 k-points, spin-polarised, 3 steps): 31 s on 16 vCPUs (Intel Xeon).", "r²SCAN single point with band energies (12 atoms, 196 k-points, bands at 161 k-points, spin-polarised): 80 s on 16 vCPUs (Intel Xeon).", "Together these used 3.4 vCPU-hours."]}}